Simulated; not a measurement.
{"formula": "SrB4Se7", "space_group": "Pmn2_1", "property": "refractive index and optical absorption", "method": {"name": "r²SCAN by independent particles, moved to HSE06's gap, without excitons, local fields, phonons or spin–orbit coupling", "program": "dft", "known_error": "In our tests on 54 crystals with direct gaps over 1.2 eV, it missed the refractive index measured below the gap by 3% on average, while Abbe numbers were about a quarter too high, and absorption near the edge was often only half the measured."}, "notes": ["The onsets share the error of HSE06's gap. In our tests on 150 semiconductors to which it gave 1 to 4 eV, HSE06 missed the measured gap by 0.3 eV on average, and was up to about 1 eV too narrow in ionic ones.", "The remaining notes are on the crystal's structure and ground state.", "The gap in r²SCAN is typically 20 to 30% too narrow, by our tests."], "caution": "Some of these results are doubtful; see the notes after them.", "values": {"refractive_index_at_long_wavelengths": 2.6, "electronic_permittivity": 6.75, "refractive_index_at_589_nm": 2.74, "refractive_index_at_589_nm_by_polarisation": {"along a": 2.76, "along b": 2.71, "along c": 2.76}, "birefringence_at_long_wavelengths": 0.044, "birefringence_at_589_nm": 0.057, "abbe_number": 15, "onset_of_direct_absorption_at_1_per_μm_eV": 3.4, "onset_above_band_gap_eV": 0.24, "onset_of_direct_absorption_at_10_per_μm_eV": 3.73, "direct_absorption_at_589_nm_per_μm": 0, "efficiency_of_an_ideal_solar_cell_0.5_μm_thick_by_direct_absorption_percent": 1.9}, "structure": {"cell": {"a": 14.033, "b": 5.852, "c": 5.651}, "sites": [["Sr", "2a", 0, 0.1827, 0], ["B", "4b", 0.1233, 0.6714, 0.3866], ["B", "4b", 0.2479, 0.1746, 0.404], ["Se", "2a", 0, 0.8257, 0.5067], ["Se", "4b", 0.1227, 0.3334, 0.483], ["Se", "4b", 0.1237, 0.7122, 0.024], ["Se", "4b", 0.2429, 0.8363, 0.524]], "relaxed_in": "r²SCAN", "starting_structure": "a calculated one from the Alexandria database"}, "ground_state": {"method": "r²SCAN", "program": "dft", "energy_above_hull_meV_per_atom": 40, "magnetic_order": "none"}, "notes_on_the_results": {"notes": ["Every transition is moved up by 0.50 eV, which makes the least direct gap 3.17 eV, as in HSE06. That is also its band gap, to within 0.02 eV.", "The transition across r²SCAN's least direct gap, at Γ, is weak: its Kane energy 2|p|²/m is 0.04 eV, as a mean over polarisations (0.00 along a, 0.10 along b and 0.03 along c). That is summed over the 2 transitions within about 0.03 eV of the lowest. The first transition at that point whose mean Kane energy is 1 eV or more lies 0.76 eV higher.", "Some polarisation reaches 1 per μm at 3.36 eV, and at 3.44 eV all of them do, a spread of 0.09 eV. By axis, it is first reached at 3.44 eV along a, 3.39 eV along b and 3.36 eV along c.", "Up to 10 eV, the mean ε₂, smoothed by 0.1 eV, has a peak of 12 at 6.5 eV.", "Sunlight (AM1.5G) offers 1.2 mA/cm² above the band gap of 3.16 eV, of which a film 500 nm thick on a mirror, with no reflection at its front, absorbs 0.7. With only the radiative loss of a perfect absorber with that gap, a film's efficiency would be 1.9%.", "Spin–orbit coupling, which is left out, narrows the band gap by 0.09 eV, and may move the onsets by as much."]}, "run_times": {"this_property": ["HSE06 single point with band energies (24 atoms, 18 k-points, bands at 10 k-points): 49 s on 16 vCPUs (AMD EPYC).", "r²SCAN single point with independent-particle optics (24 atoms, 40 k-points, 20-point k-mesh for the optics, 234 bands, k·p interpolation between the k-points): 3.1 min on 4 vCPUs (AMD EPYC).", "r²SCAN single point with independent-particle optics (24 atoms, 40 k-points, 1 k-point for the optics, 53 empty bands): 86 s on 4 vCPUs (AMD EPYC).", "Together these used 31 vCPU-minutes."]}}